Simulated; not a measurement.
{"material": "amorphous Si₆₈B₁₇La₁₅ oxynitride with 60% N", "nominal_atomic_percent": {"B": 7.04, "La": 6.21, "N": 35.16, "O": 23.44, "Si": 28.15}, "how_its_cells_were_made": "The learned potential PET-MAD-S 1.6 cooled 6 melts of about 100 atoms (starting temperature 3800 to 4200 K) at 110 to 120 K/ps, with its pressure corrected to DFT's, to 45% of their starting temperature, and then to 300 K in a few ps. VASP, in r²SCAN+rVV10 without spin, then relaxed each glass's atoms and volume at 0 K. Springs kept the hot anions from pairing. So fast a quench leaves more disorder than a real glass has, and the composition may really crystallise or unmix.", "cell": "Number 2 of 6. One cell's values scatter about the glass's.", "atoms_in_the_cell": {"B": 7, "La": 6, "N": 35, "O": 23, "Si": 28}, "structure": {"method": "A learned potential's quench, last relaxed in r²SCAN+rVV10 by our DFT code.", "cubic_cell_side_angstrom": 10.63, "positions_angstrom": {"B": [[6.76, 10.22, 7.62], [3.88, 6.28, 9.08], [9.61, 10.25, 9.68], [0.31, 3.28, 8.43], [4.3, 5.59, 4.85], [4.6, 4.02, 8.25], [1.39, 3.83, 10.5]], "La": [[1.7, 0.82, 8.23], [4.65, 4.19, 0.32], [7.33, 10.45, 4.04], [7.16, 6.68, 8.46], [6.71, 6.24, 2.56], [8.52, 2.6, 6.74]], "N": [[4.67, 10.41, 2.34], [9.01, 0.74, 2.3], [2.6, 0.51, 0.56], [4.2, 9.07, 10.45], [9.95, 2.56, 4.55], [5.35, 3.09, 9.02], [4.12, 0.89, 7.85], [4.43, 4.11, 4.92], [5.95, 10.15, 6.43], [1.36, 3.06, 9.34], [7.99, 6.8, 4.42], [8.27, 2.07, 10.57], [9.31, 6.13, 2.12], [9.86, 7.02, 9.21], [10.0, 5.34, 5.41], [3.15, 5.96, 5.75], [8.41, 9.99, 10.55], [10.04, 9.68, 8.37], [3.91, 0.66, 4.96], [3.53, 8.74, 6.13], [2.52, 9.25, 3.7], [8.35, 8.71, 2.62], [0.58, 1.82, 1.99], [6.89, 0.75, 8.47], [0.5, 4.92, 0.27], [10.55, 0.5, 10.37], [0.31, 9.31, 1.68], [3.21, 7.24, 8.3], [4.83, 5.32, 8.79], [1.01, 7.52, 6.95], [1.48, 8.92, 9.7], [3.54, 6.62, 10.52], [0.05, 7.81, 4.13], [5.91, 1.99, 3.52], [5.55, 0.88, 10.58]], "O": [[5.97, 2.21, 6.11], [3.52, 3.69, 7.42], [6.22, 7.04, 0.26], [8.46, 4.89, 10.06], [9.37, 3.5, 1.5], [7.26, 4.12, 4.64], [8.69, 0.02, 6.07], [3.27, 2.07, 2.7], [0.71, 4.49, 3.11], [10.53, 2.25, 7.62], [7.77, 5.09, 6.88], [5.86, 7.41, 6.71], [9.23, 7.94, 6.44], [6.74, 4.13, 1.25], [1.55, 10.55, 6.19], [7.56, 9.12, 7.9], [10.23, 4.45, 8.34], [1.63, 3.68, 5.5], [0.23, 10.56, 4.01], [5.36, 8.87, 4.29], [5.04, 6.32, 4.07], [4.48, 7.75, 2.13], [2.4, 3.41, 0.82]], "Si": [[10.02, 5.44, 9.65], [4.29, 10.57, 0.65], [2.72, 7.33, 6.68], [8.2, 5.42, 5.34], [5.86, 3.19, 4.71], [9.16, 9.74, 1.58], [4.15, 8.98, 3.15], [2.95, 8.12, 9.72], [2.74, 10.03, 5.29], [9.73, 1.68, 0.97], [10.38, 4.91, 1.86], [5.29, 1.44, 8.91], [2.17, 1.93, 1.54], [3.06, 4.25, 5.97], [10.32, 1.35, 3.43], [0.25, 4.01, 4.64], [7.31, 0.68, 10.19], [8.97, 9.41, 7.07], [5.21, 8.63, 5.96], [4.45, 1.19, 3.38], [0.82, 9.16, 3.36], [4.77, 7.63, 0.54], [8.06, 3.68, 0.47], [0.28, 8.12, 8.54], [10.48, 7.09, 5.71], [4.89, 0.91, 6.35], [1.15, 10.08, 0.39], [9.2, 7.34, 3.3]]}}, "density": {"method": "The volume that VASP's r²SCAN+rVV10 gave after the learned potential's quench.", "known_error": "It was 4% from the measured density (root mean square) in 45 oxide glasses and dense films.", "g_per_cm3": 3.53}, "thermal_conductivity": {"method": "Calculated by the harmonic theory of Allen and Feldman, in r²SCAN+rVV10 without spin, by our plane-wave PAW DFT code. That relaxed the cell's atoms again at its volume, to 0.003 eV/Å, and found its force constants by perturbation theory, at 500 eV and Γ. They were interpolated to 4×4×4 wavevectors, with the long-ranged forces of the Born charges. A mode's diffusivity sums its couplings to the others by the heat flux, and we gave that sum's delta function a Gaussian's standard deviation of 1.7 meV, which is four spacings of the lower half of the modes. The modes have Bose–Einstein statistics, and the structure is frozen at every temperature. Anharmonicity, the long free paths of sound waves, any electrons' heat and a film's interfaces are left out.", "known_error": "It usually reads low, and it failed its check on films. For about 55 bulk oxide glasses at room temperature, it gave a median 0.8 of the measured value, and 0.65 to 1.1 for eight in ten. About a quarter of those were measured as diffusivities, which we multiplied by our own heat capacities. For 19 oxide and nitride films the median was 0.8 too, but that range was 0.5 to 1.6, and it predicted the changes between one laboratory's films no better than assuming none. In–Zn and In–Ga–Zn oxides read 0.45 to 0.75, and no oxide of Hf or Zr could be checked. Other temperatures are nearly unchecked, and the cold values can be much lower still, as Si₃N₄'s was at 100 K.", "at_300_k_w_per_m_k": 0.864, "along_x_y_and_z_at_300_k_w_per_m_k": [0.771, 0.906, 0.915], "by_temperature_w_per_m_k": {"100 K": 0.349, "150 K": 0.532, "200 K": 0.674, "250 K": 0.782, "300 K": 0.864, "400 K": 0.976, "500 K": 1.04, "600 K": 1.09}}, "dielectric_response": {"method": "Perturbation theory in r²SCAN+rVV10 by our DFT code, on a shifted 2×2×2 mesh, with the ions' part from the harmonic modes at Γ. One soft mode can dominate that part in a cell.", "known_error": "These weren't themselves checked against measurements. In 356 oxide cells both constants were a median 2% above those of a method in VASP, whose static constant erred by about 25% against measured oxides. That one was 1.6 to 1.8 times too high for five of nine films with much La or Zr, and only 0.4 to 0.6 of the four highest measured constants, those of Nb₂O₅, SrTa₂O₆, LaLuO₃ and a bismuth borate.", "electronic_dielectric_constant": 3.68, "static_dielectric_constant": 9.7, "mean_born_charges_e": {"B": 1.97, "La": 4.05, "N": -2.35, "O": -2.03, "Si": 3.25}}, "run_times": ["r²SCAN+rVV10 relaxation, perturbation theory with a field and Allen–Feldman sums in our DFT code (99 atoms): 414 s on 16 vCPUs (AMD EPYC)."]}